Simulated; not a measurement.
{"formula": "Ra2MnPaO6", "space_group": "I4/mmm", "property": "relaxed structure and formation energy", "method": {"name": "r²SCAN+U (U = 1.7 eV on Mn)", "program": "dft", "known_error": "On oxides and halides with a U in our tests, it missed measured formation enthalpies by 0.03 eV per atom and volumes by 1% on average."}, "notes": ["DFT took every step of the relaxation. No distortion of lower symmetry was looked for, except any that an order of spins or orbitals brings, so the crystal may be unstable against one.", "The values with spin–orbit coupling rest on a further run, with no atom moved and the spins started along c. All the others leave it out. With Pa to Cm we haven't tested the coupling's effect on the formation energy against measurement, and it can differ much between functionals and between programs.", "The hull is built from a list of measured and predicted phases of these elements, in the same method. Most of those were relaxed by a learned potential and then loosely by DFT, which in a few left the potential's cell as it was.", "The energies of the metals with a U, and of O₂, F₂ and Cl₂, each have a shift that is fitted to measured formation enthalpies.", "A label such as O1 counts that element's sites, in the structure's order.", "The formation energy is relative to bcc Ra, Mn's fitted energy, tetragonal Pa and O₂'s fitted energy.", "Nearly all the compounds of Ra from which the hull is built are copies of like elements' compounds, so a missing competing phase is likelier than usual.", "Few compounds of Pa have been made, so a missing competing phase is likelier than usual.", "Radium and protactinium have no stable isotopes, so this crystal is radioactive.", "Its gap is called direct or indirect in the zone of the magnetic cell, which is twice as large as the crystal's primitive cell and folds its bands.", "In our tests on oxides, the gap in r²SCAN with a U missed measured ones by 0.5 eV on average, and was about as often too wide as too narrow.", "r²SCAN+U can choose the wrong magnetic order, or give one to a crystal that really has none.", "With a U, an order of the d orbitals can distort a crystal far more than it really does."], "caution": "Some of these results are doubtful; see the notes after them.", "structure": {"cell": {"a": 5.898, "c": 8.987}, "sites": [["Ra", "4d", 0, 0.5, 0.25], ["Mn", "2a", 0, 0, 0], ["Pa", "2b", 0, 0, 0.5], ["O", "4e", 0, 0, 0.2661], ["O", "8h", 0.2343, 0.2343, 0]], "relaxed_in": "r²SCAN+U (U = 1.7 eV on Mn)", "before_relaxation": {"source": "a guess, made by putting other elements into another crystal's structure, with its cell estimated from like compounds, by learned potentials and a fit to DFT's volumes", "space_group": "Fm-3m", "cell": {"a": 8.51}, "sites": [["Ra", "8c", 0.25, 0.25, 0.25], ["Mn", "4a", 0, 0, 0], ["Pa", "4b", 0.5, 0.5, 0.5], ["O", "24e", 0.2416, 0, 0]]}}, "values": {"formation_energy_eV_per_atom": -3.187, "energy_above_hull_meV_per_atom": 0, "band_gap_eV": 1.64, "gap_is_direct": false, "least_direct_gap_eV": 1.84, "density_g_per_cm3": 8.86, "volume_Å3_per_atom": 15.63, "magnetic_order": "antiferromagnetic", "kind_of_order_is_decided_in_this_method": true, "net_moment_μB_per_formula_unit": 0.0, "formation_energy_with_spin_orbit_eV_per_atom": -3.197, "band_gap_with_spin_orbit_eV": 1.6, "dimensions_of_bonding": 3, "is_polar": false, "nearest_neighbours_Å": {"Mn–O": 1.95, "Pa–O": 2.1, "Ra–O": 2.95}, "neighbours": {"Ra": "12 O (4 at 2.95 and 8 at 3.07 Å) [RaO₁₂ cuboctahedron]", "Mn": "6 O (4 at 1.95 and 2 at 2.39 Å) [MnO₆ octahedron, uneven bonds]", "Pa": "6 O (2 at 2.10 and 4 at 2.22 Å) [PaO₆ octahedron]", "O1": "1 Pa at 2.10 Å, 1 Mn at 2.39 Å and 4 Ra at 2.95 Å", "O2": "1 Mn at 1.95 Å, 1 Pa at 2.22 Å and 4 Ra at 3.07 Å"}, "shortest_distances_of_other_pairs_Å": {"Ra–Mn": 3.71, "Ra–Pa": 3.71}, "lowest_mixture_of_other_formulas": [{"formula": "Ra2Pa2O7", "space_group": "Imma", "share_of_atoms": 0.55, "formation_energy_eV_per_atom": -3.725, "structure_is_by_analogy": true}, {"formula": "Ra8Mn8O21", "space_group": "Pm", "share_of_atoms": 0.37, "formation_energy_eV_per_atom": -2.466, "structure_is_by_analogy": true}, {"formula": "RaMnO2", "space_group": "P3_121", "share_of_atoms": 0.08, "formation_energy_eV_per_atom": -2.365, "structure_is_by_analogy": true}], "energy_above_that_mixture_meV_per_atom": -36}, "notes_on_the_results": {"notes": ["The crystal's relaxation began in space group Fm-3m with 10 atoms in the primitive cell, and didn't keep that symmetry.", "Through its 12 O, Ra shares faces with 6 Ra, 4 Mn and 4 Pa, and corners with 12 Ra. Through its 6 O, Mn shares faces with 8 Ra, and corners with 6 Pa. Through its 6 O, Pa shares faces with 8 Ra, and corners with 6 Mn.", "No other structure of this formula was found to lie lower.", "In rougher runs, whose k-points may differ, another magnetic order lies only 1.0 meV per Mn above the one that is given, and has a gap in r²SCAN+U that is about 0.3 eV wider.", "Occupations of the d shells' natural orbitals, out of 1 for each spin, with U = 1.7 eV on Mn: Mn, majority 1.00 × 2, 0.99, 0.98, 0.47 and minority 0.25, 0.13, 0.09, 0.07 × 2.", "The electrons with a U may settle in several states, and this is the lowest that a search found in this cell. The orbitals with a U have less symmetry than the starting structure, and the atoms were free to follow."]}, "run_times": {"relaxation_and_ground_state": ["r²SCAN+U single point, 17 runs (spin-polarised): from 17 s (10 atoms, 4×4×4 k-mesh) to 70 s (10 atoms, 245 k-points) on 4 vCPUs (Intel Xeon), summing to 9.8 min.", "r²SCAN+U single point (20 atoms, 216 k-points, spin-polarised): 40 s on 16 vCPUs (Intel Xeon).", "r²SCAN+U search for the lowest filling of the orbitals, 3 runs (spin-polarised, light settings): from 12 s to 39 s (both of those: 10 atoms, 16 k-points) on 4 vCPUs (Intel Xeon), summing to 78 s.", "r²SCAN+U relaxation, 2 runs (10 atoms, spin-polarised): 62 s (6×6×6 k-mesh, 9 steps) and 63 s (5×5×5 k-mesh, 11 steps) on 16 vCPUs (Intel Xeon).", "r²SCAN+U single point with band energies, 3 runs (20 atoms, spin-polarised): from 28 s (32 k-points, bands at 12 k-points) to 69 s (216 k-points, bands at 59 k-points) on 16 vCPUs (Intel Xeon), summing to 2.6 min.", "r²SCAN+U+SOC single point with band energies (20 atoms, 32 k-points, bands at 12 k-points): 3.8 min on 16 vCPUs (Intel Xeon).", "Together these used 3.2 vCPU-hours."]}}